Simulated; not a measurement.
{"material": "amorphous TeO₂", "defect": "interstitial K", "method": "These results are calculated by density functional theory, in the hybrid HSE06 unless a key names another functional. The film is modelled by 6 periodic cells, with no surface, which were chosen from 8 for a low energy and a wide gap. First the learned potential PET-MAD-S 1.6 quenched them from the melt at about 50 K/ps, with springs to keep hot anions from pairing. r²SCAN then aged each by keeping whichever of over 100 local disturbances lowered it, and r²SCAN+rVV10 relaxed it to zero stress. Plain r²SCAN then relaxed its atoms once more. Each site is a random hollow of a cell. The film only relaxes about the defect, and isn't melted or annealed with it, so an impurity that was there during growth may be bonded otherwise. The search can move the defect by a bond or more, and to another place at each charge. Our plane-wave PAW DFT code relaxed each charge at fixed volume and spin, first in r²SCAN (500 eV) from distorted starts and from the neighbouring charges' structures, and then in HSE06 (450 eV) from the best of those, at Γ. Spin–orbit coupling and zero-point motion are left out. Charged cells have Kumagai and Oba's correction, and vertical levels that of Gake et al., both in our own code, with the film's dielectric constants from perturbation theory in r²SCAN, at Γ in one to three of its cells.", "known_error": "In our tests, mostly on vacancies, H and main-group guests in oxides and nitrides, a site's thermodynamic level in HSE06 moved by 0.05 eV in VASP at the same structures (root mean square), by 0.2 in a cell four times as large, and by 0.2 with 60% more starts, which moved a mean of six sites by 0.1. Most hardly moved, and a few by 1 eV or more. Those starts moved HSE06's vertical levels by 0.4 eV, and formation energies in both HSE06 and r²SCAN by 0.2, apart from two sites in Si₃N₄. Where we compared them, HSE06's gaps of such cells lay from about 1.5 eV under measured ones (SiO₂ and AlN) to about 1 over (Nb₂O₅), so whether a level near an edge is in a real film's gap isn't settled.", "check_against_measurements": "In HSE06, eleven vertical levels in amorphous oxides were 0.9 eV from measured absorption, photoemission and detrapping energies (root mean square), which misses our bar of 0.6, though an absorption also has the attraction that these leave out. The error in a change was 1.2 eV, against 2.1 for predicting none. HSE06's thermodynamic levels in two silicate glasses failed against redox potentials in melts: under 80% of pairs were in order, and changes were worse than predicting none. A melt compensates each charge and these cells don't, and the errors follow the defect's charge, by about 1 eV for each unit.", "definitions": "A level is the Fermi level at which two relaxed charges are equal in energy, whatever barrier lies between them. A vertical level keeps the atoms of its first charge, and has no attraction between electron and hole. Each method's edges are its own highest filled and lowest empty levels of the same cell with nothing added. They can be tail states, and they and the film's own traps can lie on the miscoordinated atoms that a fast quench leaves. U is the level at which a charge gains an electron less that at which it loses one. It is given only at sites where every carrier is on or beside the defect, and the spin on the K changes in both steps with no bond between anions made or broken, so its mean needn't be the difference of the mean levels. A carrier counts as spread if under about half of it lies in a sphere of 15 atoms' volume. So small a cell can't hold a shallow, hydrogen-like state. A state with no unpaired electron is spin-restricted. Each method has its own state of each charge, which is the lowest that it found, except that one with a spread carrier has to be 0.7 eV lower to count, and one with a carrier trapped elsewhere 0.5 eV. Charges that weren't tried can be lower, as the film itself can trap further carriers. A bond is any contact within 0.45 Å of the covalent radii's sum that no third atom bridges at over 80°. Formation energies have the Fermi level at the method's own valence edge, and exchange atoms with bcc K. They leave out what the glass itself gained, where undoing the defect shows a gain. If the K held all the change, its formal valence would be the charge. An atom's spin or share is that in its Voronoi cell.", "charges_tried": ["+1", "0"], "site": "6 of 6", "place_angstrom": [6.29, 2.49, 3.31], "the_host_cells_atoms_by_number_of_bonds_in_r2scan": {"O": {"1": 6, "2": 59, "3": 3}, "Te": {"3": 7, "4": 23, "5": 4}}, "structure_before_relaxing_made_from_the_r2scan_host": {"lattice_angstrom": [[11.893, 0.335, 0.009], [0.335, 11.0, 0.235], [0.012, 0.231, 12.333]], "positions_angstrom": {"O1": [7.55, 8.55, 1.08], "O2": [6.77, 0.76, 7.57], "O3": [0.49, 6.57, 5.17], "O4": [11.77, 10.83, 11.58], "O5": [7.14, 11.31, 1.65], "O6": [11.79, 1.25, 8.59], "O7": [9.92, 4.62, 5.18], "O8": [5.36, 3.52, 10.26], "O9": [9.12, 1.61, 8.93], "O10": [6.45, 7.18, 3.12], "O11": [2.31, 1.28, 10.06], "O12": [8.0, 2.45, 2.32], "O13": [5.99, 5.73, 5.47], "O14": [1.18, 7.8, 7.3], "O15": [2.62, 2.95, 5.1], "O16": [5.87, 5.89, 0.74], "O17": [2.37, 4.57, 7.22], "O18": [4.67, 8.47, 11.64], "O19": [0.33, 5.23, 8.66], "O20": [9.49, 1.94, 4.45], "O21": [5.15, 10.5, 9.87], "O22": [4.75, 3.03, 7.01], "O23": [12.02, 5.08, 3.08], "O24": [9.6, 10.71, 3.03], "O25": [7.17, 8.66, 9.95], "O26": [8.67, 8.79, 7.75], "O27": [10.53, 3.58, 7.85], "O28": [7.69, 4.19, 4.2], "O29": [2.49, 6.7, 11.8], "O30": [4.27, 6.38, 3.49], "O31": [3.87, 4.59, 1.78], "O32": [3.88, 9.08, 4.12], "O33": [2.95, 2.08, 1.41], "O34": [7.34, 9.42, 3.81], "O35": [8.97, 10.5, 5.77], "O36": [11.97, 7.04, 1.03], "O37": [1.68, 7.37, 3.15], "O38": [3.4, 7.02, 5.8], "O39": [10.39, 8.61, 10.47], "O40": [5.71, 2.93, 1.18], "O41": [11.02, 10.19, 7.47], "O42": [11.5, 9.58, 4.54], "O43": [5.98, 11.1, 5.32], "O44": [7.02, 6.63, 7.92], "O45": [2.05, 9.34, 12.25], "O46": [8.48, 6.97, 4.86], "O47": [4.93, 9.66, 1.68], "O48": [6.75, 1.27, 10.22], "O49": [10.68, 5.1, 12.23], "O50": [0.17, 1.71, 5.9], "O51": [1.97, 10.31, 7.0], "O52": [6.76, 5.85, 10.38], "O53": [2.38, 4.11, 10.01], "O54": [2.14, 0.41, 4.41], "O55": [8.4, 6.03, 1.86], "O56": [5.5, 9.28, 7.5], "O57": [9.94, 6.26, 7.27], "O58": [1.45, 4.14, 0.64], "O59": [4.45, 5.66, 8.64], "O60": [4.56, 1.49, 11.74], "O61": [11.83, 10.4, 1.81], "O62": [11.96, 3.03, 10.88], "O63": [12.06, 2.37, 2.12], "O64": [8.02, 4.12, -0.04], "O65": [9.77, 2.14, 0.13], "O66": [2.4, 10.34, 2.27], "O67": [8.94, 10.88, 11.44], "O68": [3.01, 8.86, 9.11], "Te69": [5.48, 11.16, 7.09], "Te70": [7.69, 6.2, 12.4], "Te71": [3.32, 7.79, 0.53], "Te72": [5.19, 7.44, 4.88], "Te73": [11.39, 11.17, 3.56], "Te74": [8.03, 11.14, 4.19], "Te75": [7.47, 2.13, 0.58], "Te76": [11.85, 6.94, 3.16], "Te77": [4.01, 3.16, 0.29], "Te78": [0.59, 5.75, 12.0], "Te79": [1.16, 2.48, 9.3], "Te80": [8.04, 5.36, 5.77], "Te81": [1.28, 10.76, 0.58], "Te82": [9.39, 3.54, 3.5], "Te83": [11.35, 5.13, 6.92], "Te84": [6.1, 4.81, 8.95], "Te85": [4.83, 1.62, 9.88], "Te86": [1.46, 3.27, 2.43], "Te87": [3.81, 4.18, 5.95], "Te88": [10.31, 9.65, 11.97], "Te89": [1.27, 9.33, 8.45], "Te90": [10.04, 9.01, 6.4], "Te91": [10.11, 3.62, 11.16], "Te92": [8.23, 7.83, 2.92], "Te93": [1.81, 8.01, 5.26], "Te94": [4.98, 8.68, 9.41], "Te95": [2.32, 5.6, 8.85], "Te96": [10.45, 1.68, 7.33], "Te97": [3.95, 10.72, 3.24], "Te98": [8.3, 7.42, 9.07], "Te99": [8.28, 11.15, 9.47], "Te100": [6.38, 9.96, 0.51], "Te101": [1.98, 1.24, 6.09], "Te102": [5.51, 5.2, 2.56], "K103": [6.29, 2.49, 3.31]}}, "gap_in_hse06_ev": 3.91, "gap_in_r2scan_ev": 3.09, "levels": [{"charges": "+1/0", "above_valence_edge_in_hse06_ev": 2.97, "below_conduction_edge_in_hse06_ev": 0.94, "above_valence_edge_in_r2scan_ev": 2.45, "notes_on_hse06": ["Here a carrier lies mainly on the film's atoms beyond the defect's first neighbours at charge 0, in a trap that the film has anyway or that the defect made."]}], "states_in_hse06": [{"charge": "+1", "unpaired_electrons": 0, "lowest_of_the_charges_tried_at_fermi_levels": "below 2.97 eV", "formation_energy_in_r2scan_ev": -4.07, "correction_included_in_hse06_ev": 0.25, "bonds_of_the_added_K": "O at 2.53, O at 2.64, O at 2.69, O at 2.77, Te at 3.72 Å", "other_minima": [{"uncorrected_energy_over_this_in_hse06_ev": 0.17, "unpaired_electrons": 0}], "unpaired_electrons_tried_in_either_method": [0], "starts": {"HSE06": 2, "r²SCAN": 12}, "largest_force_ev_per_angstrom": 0.049, "relaxed_positions_of_atoms_that_moved_over_0.15_angstrom": {"O2": [6.32, 0.89, 7.7], "O3": [0.89, 7.04, 4.69], "O4": [11.9, 10.75, 11.58], "O6": [11.59, 1.3, 8.67], "O7": [10.2, 4.56, 5.1], "O8": [5.57, 3.41, 10.22], "O9": [8.83, 1.74, 8.69], "O10": [6.71, 6.95, 3.29], "O11": [2.1, 1.0, 10.07], "O13": [5.1, 5.53, 5.73], "O14": [0.97, 8.12, 7.16], "O15": [1.51, 3.28, 5.25], "O16": [6.11, 5.92, 0.79], "O17": [2.92, 4.49, 7.35], "O18": [4.63, 8.39, 11.52], "O19": [0.52, 5.24, 8.51], "O21": [4.94, 10.45, 9.69], "O22": [4.14, 2.96, 5.46], "O23": [11.98, 5.45, 2.95], "O25": [7.12, 8.53, 10.02], "O27": [10.96, 3.58, 7.59], "O28": [7.95, 4.34, 4.14], "O29": [2.33, 6.69, 11.78], "O30": [4.33, 6.58, 3.44], "O31": [3.96, 4.81, 1.64], "O32": [4.06, 9.25, 4.32], "O33": [2.92, 2.27, 1.5], "O36": [11.62, 7.07, 0.69], "O37": [1.9, 7.26, 2.2], "O38": [3.28, 7.37, 5.93], "O39": [10.52, 8.57, 10.36], "O41": [10.76, 10.46, 7.6], "O42": [11.56, 9.89, 4.75], "O43": [6.16, 11.25, 5.3], "O45": [2.18, 9.31, 12.35], "O46": [8.94, 7.07, 4.76], "O48": [6.63, 1.02, 10.32], "O49": [10.53, 5.09, 11.96], "O50": [0.13, 1.11, 5.91], "O51": [2.37, 10.33, 7.27], "O52": [7.18, 5.6, 10.26], "O53": [2.47, 3.95, 9.99], "O54": [2.37, 0.67, 4.4], "O55": [8.67, 6.05, 1.82], "O56": [5.6, 9.16, 7.24], "O57": [10.04, 6.13, 7.11], "O58": [1.29, 4.24, 0.6], "O59": [4.57, 5.75, 9.16], "O63": [12.0, 2.7, 2.4], "O67": [9.13, 10.94, 11.12], "O68": [2.85, 8.51, 9.3], "Te69": [5.31, 10.94, 6.97], "Te70": [7.92, 6.13, 12.44], "Te71": [3.23, 7.6, 0.6], "Te72": [5.02, 7.44, 5.06], "Te76": [12.05, 7.31, 2.75], "Te78": [0.45, 5.73, 11.81], "Te79": [1.11, 2.3, 9.28], "Te80": [8.65, 5.49, 5.71], "Te82": [9.45, 3.51, 3.29], "Te83": [11.66, 5.16, 6.81], "Te86": [1.4, 3.61, 2.47], "Te87": [3.33, 4.59, 5.46], "Te88": [10.35, 9.65, 11.8], "Te89": [1.42, 9.46, 8.58], "Te90": [10.0, 9.19, 6.47], "Te91": [10.07, 3.45, 11.11], "Te93": [1.78, 8.53, 5.44], "Te94": [4.9, 8.59, 9.62], "Te95": [2.53, 5.49, 8.95], "Te96": [10.49, 1.62, 7.16], "Te99": [8.21, 11.2, 9.34], "Te101": [1.98, 1.6, 5.96], "K103": [6.63, 2.79, 5.83]}}, {"charge": "0", "unpaired_electrons": 1, "carriers": "some trapped elsewhere in the film", "lowest_of_the_charges_tried_at_fermi_levels": "above 2.97 eV", "formation_energy_in_r2scan_ev": -1.62, "bonds_of_the_added_K": "O at 2.55, O at 2.62, O at 2.62, O at 2.78, Te at 3.70 Å", "atoms_with_most_spin": [{"atom": "Te102", "spin": 0.54, "from_the_added_atom_angstrom": 4.2, "bonds": "O at 1.91, O at 1.97, O at 2.48 Å"}, {"atom": "O16", "spin": 0.14, "from_the_added_atom_angstrom": 6.4, "bonds": "Te at 1.82, Te at 2.48 Å"}], "other_minima": [{"uncorrected_energy_over_this_in_hse06_ev": 0.14, "unpaired_electrons": 1}], "unpaired_electrons_tried_in_either_method": [1], "starts": {"HSE06": 3, "r²SCAN": 25}, "largest_force_ev_per_angstrom": 0.026, "relaxed_positions_of_atoms_that_moved_over_0.15_angstrom": {"O1": [7.07, 8.25, 1.26], "O2": [6.34, 0.89, 7.73], "O3": [0.95, 7.0, 4.77], "O4": [11.94, 10.67, 11.61], "O5": [7.13, 11.07, 1.83], "O6": [11.63, 1.28, 8.68], "O7": [10.15, 4.38, 5.22], "O8": [5.65, 3.45, 10.09], "O9": [8.88, 1.71, 8.74], "O10": [7.01, 6.76, 3.89], "O11": [2.12, 1.06, 10.13], "O12": [8.15, 2.46, 2.26], "O13": [5.21, 5.59, 5.93], "O14": [1.01, 8.1, 7.23], "O15": [1.78, 3.26, 5.22], "O16": [5.82, 5.73, 0.43], "O17": [2.76, 4.61, 7.31], "O19": [0.47, 5.3, 8.59], "O20": [9.65, 1.89, 4.26], "O21": [4.98, 10.48, 9.79], "O22": [4.38, 2.94, 5.9], "O23": [12.02, 5.43, 2.99], "O24": [9.63, 10.56, 3.05], "O25": [7.15, 8.52, 10.0], "O27": [10.87, 3.61, 7.78], "O28": [8.0, 4.25, 4.12], "O30": [4.46, 6.66, 3.56], "O32": [4.04, 9.25, 4.36], "O33": [2.93, 2.25, 1.43], "O34": [7.41, 9.22, 3.93], "O35": [8.88, 10.63, 5.74], "O36": [11.66, 7.09, 0.74], "O37": [1.97, 7.18, 2.27], "O38": [3.33, 7.36, 6.03], "O39": [10.66, 8.48, 10.38], "O41": [10.79, 10.48, 7.6], "O42": [11.55, 9.95, 4.82], "O43": [6.14, 11.23, 5.31], "O45": [2.21, 9.25, 12.48], "O46": [9.52, 6.89, 4.39], "O47": [4.71, 9.69, 1.69], "O48": [6.7, 1.04, 10.35], "O49": [10.57, 5.11, 12.01], "O50": [0.13, 1.31, 5.95], "O51": [2.28, 10.39, 7.32], "O52": [7.25, 5.59, 10.08], "O53": [2.48, 3.99, 9.98], "O54": [2.42, 0.64, 4.56], "O56": [5.55, 9.22, 7.34], "O57": [10.05, 6.17, 7.07], "O58": [1.3, 4.24, 0.6], "O59": [4.57, 5.76, 9.08], "O61": [11.87, 10.22, 1.86], "O63": [11.99, 2.68, 2.34], "O65": [9.65, 2.14, -0.01], "O66": [2.31, 10.41, 2.56], "O67": [9.18, 10.84, 11.11], "O68": [2.85, 8.6, 9.35], "Te69": [5.31, 10.99, 6.98], "Te71": [3.32, 7.54, 0.67], "Te72": [5.14, 7.43, 5.22], "Te74": [7.94, 11.0, 4.02], "Te76": [12.12, 7.28, 2.83], "Te78": [0.48, 5.77, 11.84], "Te79": [1.13, 2.33, 9.32], "Te80": [8.7, 5.61, 5.48], "Te81": [1.35, 10.59, 0.71], "Te82": [9.57, 3.49, 3.31], "Te83": [11.61, 5.13, 6.91], "Te84": [6.16, 4.85, 8.75], "Te86": [1.43, 3.57, 2.43], "Te87": [3.5, 4.49, 5.51], "Te88": [10.41, 9.56, 11.81], "Te89": [1.36, 9.47, 8.62], "Te90": [10.01, 9.26, 6.41], "Te91": [10.05, 3.61, 11.0], "Te92": [8.29, 7.69, 2.84], "Te93": [1.86, 8.49, 5.51], "Te94": [4.89, 8.64, 9.66], "Te95": [2.52, 5.54, 8.96], "Te100": [6.26, 9.87, 0.67], "Te101": [2.01, 1.58, 6.09], "Te102": [5.45, 5.14, 2.81], "K103": [6.91, 2.64, 5.88]}}]}